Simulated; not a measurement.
{"formula": "CrVO5", "space_group": "Pnma", "property": "relaxed structure and formation energy", "method": {"name": "r²SCAN+U (U = 1 eV on Cr and 1 eV on V)", "program": "dft", "known_error": "On oxides and halides with a U in our tests, it missed measured formation enthalpies by 0.03 eV per atom and volumes by 1% on average. Its competing phases and elements may have used any of our builds. Put on one zero, their energies agreed within 0.13 meV per atom in nine of ten, but about one magnetic run in fifty ended in another state."}, "notes": ["A learned potential took the relaxation's first steps, and DFT finished it. No distortion of lower symmetry was looked for, except any that an order of spins or orbitals brings, so the crystal may be unstable against one.", "The hull is built from a list of measured and predicted phases of these elements, in the same method. Most of those were relaxed by a learned potential and then loosely by DFT, which in a few left the potential's cell as it was.", "The energies of the metals with a U, and of O₂, F₂ and Cl₂, each have a shift that is fitted to measured formation enthalpies.", "A label such as O1 counts that element's sites, in the structure's order.", "The formation energy is relative to Cr's fitted energy, V's fitted energy and O₂'s fitted energy.", "Its gap is called direct or indirect in the zone of the magnetic cell, which is twice as large as the crystal's primitive cell and folds its bands.", "In our tests on six oxides and oxyhalides of Ti or V with one d electron, the gap in r²SCAN with a U was 0.1 to 0.7 eV too narrow in three, but about 0.8 too wide in the three whose measured gaps are only 0.1 to 0.2 eV.", "r²SCAN+U can choose the wrong magnetic order, or give one to a crystal that really has none.", "A U can give moments to a compound with one d electron that really has none, as it does the metal SrVO₃, and VO₂, whose ions really pair."], "caution": "Some of these results are doubtful; see the notes after them.", "structure": {"cell": {"a": 7.355, "b": 6.558, "c": 7.669}, "sites": [["Cr", "4c", 0.122, 0.25, 0.1246], ["V", "4c", 0.3387, 0.25, 0.737], ["O", "4c", 0.1234, 0.25, 0.6921], ["O", "4c", 0.296, 0.25, 0.9932], ["O", "4c", 0.4399, 0.25, 0.4996], ["O", "8d", 0.1244, 0.0459, 0.25]], "relaxed_in": "r²SCAN+U (U = 1 eV on Cr and 1 eV on V)", "before_relaxation": {"source": "a calculated one from the Alexandria database", "space_group": "Pnma", "cell": {"a": 7.319, "b": 6.706, "c": 8}, "sites": [["Cr", "4c", 0.125, 0.25, 0.1191], ["V", "4c", 0.345, 0.25, 0.7351], ["O", "4c", 0.1161, 0.25, 0.6998], ["O", "4c", 0.2986, 0.25, 0.987], ["O", "4c", 0.4378, 0.25, 0.5003], ["O", "8d", 0.1293, 0.0475, 0.241]]}}, "values": {"formation_energy_eV_per_atom": -1.957, "energy_above_hull_meV_per_atom": 90, "band_gap_eV": 1.05, "gap_is_direct": false, "least_direct_gap_eV": 1.08, "density_g_per_cm3": 3.28, "volume_Å3_per_atom": 13.21, "magnetic_order": "antiferromagnetic", "kind_of_order_is_decided_in_this_method": true, "net_moment_μB_per_formula_unit": 0.0, "dimensions_of_bonding": 3, "is_polar": false, "nearest_neighbours_Å": {"V–O": 1.62, "Cr–O": 1.63}, "neighbours": {"Cr": "4 O (1 at 1.63, 1 at 1.64 and 2 at 1.65 Å) [CrO₄ tetrahedron]", "V": "6 O (1 at 1.62 and 5 at 1.96 to 2.16 Å) [VO₆ octahedron, uneven bonds, angles 82 to 100°]", "O1": "2 V at 1.62 and 2.16 Å (153° apart)", "O2": "1 Cr at 1.63 Å and 1 V at 1.99 Å (Cr–O–V 137°)", "O3": "1 Cr at 1.64 Å and 1 V at 1.97 Å (Cr–O–V 148°)", "O4": "1 Cr at 1.65 Å and 1 V at 1.96 Å (Cr–O–V 141°)"}, "shortest_distances_of_other_pairs_Å": {"Cr–V": 3.37, "V–V": 3.68}, "lowest_mixture_of_other_formulas": [{"formula": "Cr2V4O13", "space_group": "P2_1/c", "share_of_atoms": 0.679, "formation_energy_eV_per_atom": -2.358, "structure_is_from": "the Materials Project"}, {"formula": "Cr5O12", "space_group": "Pbcn", "share_of_atoms": 0.243, "formation_energy_eV_per_atom": -1.84, "structure_is_from": "the Materials Project"}, {"formula": "O2", "share_of_atoms": 0.079}], "energy_above_that_mixture_meV_per_atom": 90}, "notes_on_the_results": {"notes": ["Through its 4 O, Cr shares corners with 4 V. Through its 6 O, V shares corners with 4 Cr and 2 V (V–O–V 153°).", "Another structure of this formula, one built by analogy with a form of VMoO₅, in space group P4/n, lies 13 meV per atom below the crystal. That structure has a formation energy of −1.969 eV per atom and 12.2 Å³ per atom, and is listed with 14 atoms in its primitive cell. On its own mesh of k-points, that structure's gap is 0.8 eV in r²SCAN+U (a full calculation may find another magnetic order, and a gap that differs by about 1 eV).", "Occupations of the d shells' natural orbitals, out of 1 for each spin, with U = 1 eV on Cr and 1 eV on V: Cr, majority 0.49, 0.46, 0.44, 0.43, 0.39 and minority 0.45, 0.43, 0.42, 0.41, 0.39; V, majority 0.91, 0.36, 0.30, 0.29, 0.24 and minority 0.32, 0.24, 0.23, 0.21, 0.10.", "The electrons with a U may settle in several states, and this is the lowest that a search found in this cell."]}, "run_times": {"relaxation_and_ground_state": ["The learned potential PET-OMat, first guess at the structure, which DFT may not use (28 atoms): 13 s on 4 vCPUs (AMD EPYC).", "r²SCAN+U single point, 3 runs (28 atoms): from 14 s (54 k-points, light settings) to 38 s (36 k-points, spin-polarised) on 4 vCPUs (AMD EPYC), summing to 75 s.", "r²SCAN+U single point, 25 runs (spin-polarised): from 10 s (28 atoms, 64 k-points, light settings) to 61 s (56 atoms, 54 k-points) on 16 vCPUs (AMD EPYC), summing to 11 min.", "r²SCAN+U search for the lowest filling of the orbitals, 2 runs (spin-polarised, light settings): 17 s (28 atoms, 8 k-points) and 48 s (56 atoms, 4 k-points) on 4 vCPUs (AMD EPYC).", "r²SCAN+U relaxation, 4 runs: from 15 s (28 atoms, 120 k-points, 2 steps) to 46 s (56 atoms, 3×3×3 k-mesh, spin-polarised, 5 steps) on 16 vCPUs (AMD EPYC), summing to 1.9 min.", "r²SCAN+U single point with band energies, 2 runs (56 atoms, 54 k-points, spin-polarised): 48 s (bands at 14 k-points) and 87 s (bands at 45 k-points) on 16 vCPUs (AMD EPYC).", "Together these used 4.3 vCPU-hours."]}}